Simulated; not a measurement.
{"formula": "Ba2TiS4", "space_group": "Pnma", "property": "point defect", "of": {"defect": "Ta on Ti's site"}, "method": {"name": "HSE06 supercell at one k-point, with the atoms held where r²SCAN+rVV10 left them after a search in PBEsol, and corrected for its size", "program": "VASP 6.6.1, with our DFT code for the band gap and the permittivities, and pydefect 0.10.1 for the correction"}, "notes": ["Charges from +1 to −1 were calculated, in a supercell of 56 atoms whose images lie 11.4 Å apart. There, at one mean-value k-point, away from Γ, VASP relaxed ten defect structures with PBEsol, and then, with r²SCAN+rVV10, the best at each charge that the defect held. A relaxation stops, often at its first step in the second functional, once it is predicted to gain under 4 meV more in the first or 8 meV in the second, and that gain is counted. One that runs out of steps may have up to 50 meV left. The size correction (after Kumagai and Oba) uses a static permittivity of 12 to 20 by axis.", "Only the nearest neighbours are listed, so longer bonds may be left out.", "Spin–orbit coupling is left out, though it is strong in the 5d shell of Ta, so any level or spin that involves that shell is less sure.", "The remaining notes are on the crystal's structure and ground state.", "The gap in r²SCAN+rVV10 is typically 20 to 30% too narrow, by our tests."], "caution": "Some of these results are doubtful; see the notes after them.", "values": {"host_band_gap_eV": 2.96, "stable_charges": [1, 0], "further_charges_may_be_stable": true, "transition_levels": [{"charges": "+1/0", "above_valence_band_eV": null, "below_conduction_band_eV": null}]}, "structure": {"cell": {"a": 9.083, "b": 6.815, "c": 12.329}, "sites": [["Ba", "4c", 0.0246, 0.25, 0.1734], ["Ba", "4c", 0.367, 0.25, 0.9168], ["Ti", "4c", 0.2721, 0.25, 0.5737], ["S", "4c", 0.0187, 0.25, 0.9067], ["S", "4c", 0.1927, 0.25, 0.4009], ["S", "8d", 0.1672, 0.5096, 0.6503]], "relaxed_in": "r²SCAN+rVV10", "starting_structure": "a measured one from the Crystallography Open Database"}, "ground_state": {"method": "r²SCAN+rVV10", "program": "our DFT code", "energy_above_hull_meV_per_atom": 0, "magnetic_order": "none"}, "notes_on_the_results": {"notes": ["VASP then ran HSE06 on two of the defect's structures and on the perfect cell, with the atoms held. Those are the states that were stable in r²SCAN or might become so, with any other spin that lay lowest in PBEsol but that neither of the two could hold, and the hybrid hasn't tested any other charge. The valence-band top is the perfect cell's highest level, moved by r²SCAN's step from its k-point to the true top, and the gap of 3.0 eV is HSE06's by our DFT code.", "As the Fermi level rises through the gap, the defect's charge goes from +1 to 0. (+1/0) isn't settled: at a charge of 0, the study in r²SCAN, with self-interaction taken out, traps its electron, and the hybrid binds it less than that study does, and by under 0.6 eV if at all, on a structure from that study. It isn't known whether the defect can turn negative.", "Counting from the valence-band top, the study from r²SCAN+rVV10's energies, in the same gap, has (+1/0) at 2.61 eV. That study's energy at a charge of 0 isn't plain r²SCAN's, whose self-interaction tends to spread a carrier. The trapped electron's energy is taken from its orbital, as calculated in the same structure without that carrier.", "At a charge of +1, it has 4 S at 2.24 to 2.27 Å, where Ti had 4 S at 2.22 to 2.25 Å.", "With self-interaction taken out, the study in r²SCAN traps an electron 0.35 eV from the conduction-band bottom, at a charge of 0. Methods can differ by half an eV or more on such a carrier, even on one structure.", "Where Ta has a partly filled d or f shell, its levels are less sure, since its structures and spins come from semilocal functionals, and a hybrid too can misplace such a shell. At a charge of −1 the extra electrons spread widely from each of the search's usual starting structures that settled in PBEsol, whose conduction band lies too low. So four distorted starting structures were relaxed again at a k-point where that band lies 0.13 eV higher. None gave a settled structure with those electrons localised in the gap. A DX centre isn't ruled out.", "These further numbers aren't settled. A state at a charge of 0 isn't counted, since a carrier is bound less than in r²SCAN with its self-interaction taken out. If it is counted, then by HSE06's own states, at +1 and 0, (+1/0) lies 0.15 eV below the conduction-band bottom.", "No starting structure put a second electron into the first one's distortion, so a state with two may lie lower than any here, which would deepen its level or add one.", "HSE06 often makes so wide a gap too narrow, by a few tenths of an eV or, in the widest, by over 2 eV, so levels may lie further from one edge or both than is given, and one just inside the true gap may be missed.", "The remaining notes are on the crystal's structure and ground state.", "Learned potentials relaxed some other structures of this formula and put them higher, and DFT didn't calculate them, so one may still be lower."], "on_the_method": {"known_error": "Twenty donors' levels were 0.13 eV from measured ones on average, but the eight deeper than 0.1 eV were 0.3 off and the worst 1.2."}}, "run_times": {"this_property": ["Our DFT code, r²SCAN single point (28 atoms, 18 k-points): 20 s on 4 vCPUs (AMD EPYC).", "Our DFT code, r²SCAN single point (28 atoms, 48 k-points): 13 s on 16 vCPUs (AMD EPYC).", "Our DFT code, r²SCAN single point with band energies, 2 runs (28 atoms, 18 k-points): 13 s (bands at 19 k-points) and 23 s (bands at 44 k-points) on 16 vCPUs (AMD EPYC).", "Our DFT code, HSE06 single point with band energies (28 atoms, 18 k-points, bands at 1 k-point): 3.7 min on 32 vCPUs (AMD EPYC).", "Our DFT code, r²SCAN single point with band energies (28 atoms, 32 k-points, bands at 4 k-points): 14 s on 16 vCPUs (AMD EPYC).", "Our DFT code, r²SCAN DFPT Γ-point phonons, permittivity and Born charges with their ground state (28 atoms, 24 k-points, further k-points of its own for the field's response): 1.8 min on 16 vCPUs (AMD EPYC).", "pydefect, finite-size charge corrections, 18 runs: 2 to 3 s each on 4 vCPUs (Intel Xeon), summing to 38 s.", "Its runs, timed or not, include those on the perfect crystal, and the semilocal search for the defect's structures."]}}